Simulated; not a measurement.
{"formula": "Sr2Cu2O5", "space_group": "Pbam", "property": "dilute substitutional solute", "of": {"solute": "Rh"}, "method": {"name": "r²SCAN supercell, relaxed in a fixed cell and corrected for its strain", "program": "dft", "known_error": "In pure non-magnetic metals, plain r²SCAN missed 22 measured heats of solution by 0.13 eV on average and up to 0.5, 32 changes of volume by 0.6 Å³ and up to 3.8, with transition metals' the worst, and 18 bindings with a vacancy by 0.07 eV and up to 0.2, and all three heats at saturation were 0.3 to 0.7 eV too high; no compound was checked."}, "notes": ["One atom of Rh took the place of one of Cu or Sr or O in a supercell of 108 atoms that repeats every 11.0 Å, and the atoms were relaxed in the fixed cell. Each of five unlike sites was calculated.", "An element's sites are numbered in the order in which the structure lists them."], "caution": "The crystal's structure or ground state is in some doubt; see the notes after the results.", "values": {"replaces": "Cu", "heat_of_solution_from_its_element_eV": -1.66, "chemical_potential_of_the_replaced_atom_for_that_heat_from_its_element_eV": -0.94, "heat_of_solution_at_saturation_eV": 0.25, "change_of_volume_Å3_per_solute_atom": 7.9, "solute_moment_μB": 1.0}, "structure": {"cell": {"a": 5.481, "b": 10.898, "c": 3.695}, "sites": [["Sr", "4g", 0.2168, 0.1348, 0], ["Cu", "4h", 0.2436, 0.3783, 0.5], ["O", "2b", 0, 0, 0.5], ["O", "4g", 0.2022, 0.4027, 0], ["O", "4h", 0.0105, 0.732, 0.5]], "relaxed_in": "r²SCAN", "starting_structure": "a calculated one from the Materials Project"}, "ground_state": {"method": "r²SCAN", "program": "dft", "energy_above_hull_meV_per_atom": 55, "magnetic_order": "none"}, "notes_on_the_results": {"notes": ["Its heat of solution on Cu is −1.66 eV, counted from fcc Rh (space group Fm-3m), so dissolving it gives off heat. By these energies the host lies above a mixture of other phases, and so can't grow in equilibrium. The conditions that those would set stand in for its growth, and of them the one that needs the least of its gas is taken, with a chemical potential, counted from the element at 0 K, of −0.94 eV for Cu, in equilibrium with solid SrCu₂O₄ (structure by analogy), solid Sr₄Cu₂O₇ from the Materials Project and solid Sr₂CuO₃ from the Materials Project. Those conditions are richer in its gas than 1 bar at 1000 K, so that limit isn't kept here. The heat would be −0.37 eV on Sr, 1.53 eV on O2, 2.79 eV on O3 and 2.81 eV on O1. At saturation the heat on Cu is 0.25 eV, with chemical potentials, counted from the elements at 0 K, of −1.91 eV for Rh and −0.94 eV for Cu, in equilibrium with solid SrCu₂O₄ (structure by analogy), solid Sr₄Cu₂O₇ from the Materials Project, solid Sr₂CuO₃ from the Materials Project and solid Sr₃CuRhO₆ from the Materials Project. That heat depends on how stable solid SrCu₂O₄ really is, for which only a predicted structure was used. The higher the heat at saturation, the less dissolves. The host lies 55 meV per atom above its competing phases of other formulas, and is taken as level with them for the chemical potentials, which is a convention: setting them by the host and some of those phases could move a heat by many times that much.", "With the Rh on Cu, relaxing moves the nearest atoms: 5 O by between 0.15 Å inwards and 0.03 Å outwards. The Rh ends 0.02 Å off the site, and as nearest neighbours has 5 O at 1.86 to 1.94 Å. By the cell's stress and the host's bulk modulus, each atom of Rh would swell the crystal by 7.9 Å³, or 65% of a mean atom's volume. For the fixed cell's strain, 0.01 eV has been taken off its energy there. For a large misfit, larger cells changed the heats by up to 0.2 eV in our three tests, and may change them by more. The Rh has a moment of 0.96 μB. A real solute's may fluctuate or be screened, which this calculation can't show, and its size and heat depend on it. The cell has a net moment of 3.25 μB, along the solute's. The host's largest moments, up to 0.33 μB, are on 1 O at 1.8 Å and 1 Cu at 3.9 Å from the solute's site.", "On Sr the Rh would change the volume by −1.3 Å³, has a moment of 0.51 μB, and has 10 O at 1.95 to 3.48 Å and 6 Cu at 2.96 to 3.25 Å. On O2 it would change the volume by +25.1 Å³, has a moment of 0.16 μB, and has 4 O at 2.00 to 2.22 Å and 2 Cu at 2.32 Å. On O3 it would change the volume by +25.8 Å³, ends 0.52 Å off the site, has next to no moment, and has 3 O at 1.94 Å and 1 Cu at 2.26 Å. On O1 it would change the volume by +22.5 Å³, has next to no moment, and has 4 O at 2.09 to 2.25 Å and 2 Cu at 2.27 to 2.30 Å.", "No site between the atoms was calculated. Each cell was relaxed again after the Rh had been pushed 0.3 Å off its place, so that no symmetry could hold it. That lowered the cell's energy by 0.07 eV for the lone Rh on O1, and the results above are for that form. A lower form may still have been missed. Zero-point motion and the entropy of vibrations are left out.", "The remaining notes are on the crystal's structure and ground state.", "Learned potentials relaxed some other structures of this formula and put them higher, and DFT didn't calculate them, so one may still be lower.", "By the formula's charges, there are holes on its Cu or its anions, which r²SCAN may spread too far. So the real crystal may have moments or a gap, as most other salts with such holes do in our calculations."]}, "run_times": {"this_property": ["Choice of a supercell: 2 s on 16 vCPUs (AMD EPYC).", "r²SCAN single point (18 atoms, 864 k-points): 19 s on 16 vCPUs (AMD EPYC).", "r²SCAN single point, 11 runs: from 19 s (18 atoms, 864 k-points) to 11 min (108 atoms, 144 k-points) on 16 vCPUs (AMD EPYC), summing to 48 min.", "r²SCAN single point, 3 runs (108 atoms, 144 k-points, spin-polarised): 8.8 to 9.3 min each on 32 vCPUs, summing to 27 min.", "r²SCAN relaxation in a fixed cell, 19 runs (108 atoms, 3×3×3 k-mesh): from 74 s (5 steps) to 9.7 min (spin-polarised, 7 steps) on 16 vCPUs (AMD EPYC), summing to 86 min.", "Together these used 50 vCPU-hours.", "Its runs, timed or not, include those on the perfect crystal, but not any shared ones behind its elements' energies and its competing phases."]}}